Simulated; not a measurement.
{"formula": "Ca5Al2Sb6", "space_group": "Pbam", "property": "self-trapping of a carrier as a small polaron", "of": {"carrier": "hole"}, "method": {"name": "r²SCAN+rVV10 supercell at one k-point, searched from several distortions in PBEsol, with the carrier's self-interaction avoided by taking its energy from an orbital of the distorted, neutral cell and its forces from a run with a twentieth of it", "program": "VASP 6.6.1, with our DFT code for the permittivities", "known_error": "In 34 cases in oxides and halides, of which only three were free holes, it agreed with measurement on whether a carrier traps itself."}, "notes": ["Only a few of the crystal's bonds and sites were distorted, so a trap elsewhere isn't ruled out.", "The values leave out spin–orbit coupling."], "caution": "The crystal's structure or ground state is in some doubt; see the notes after the results.", "values": {"trapping_energy_eV": 0.0}, "structure": {"cell": {"a": 12.033, "b": 14.018, "c": 4.456}, "sites": [["Ca", "2a", 0, 0, 0], ["Ca", "4g", 0.0922, 0.2477, 0], ["Ca", "4g", 0.1742, 0.513, 0], ["Al", "4h", 0.169, 0.7117, 0.5], ["Sb", "4g", 0.1612, 0.8212, 0], ["Sb", "4h", 0.0241, 0.4002, 0.5], ["Sb", "4h", 0.1562, 0.0939, 0.5]], "relaxed_in": "r²SCAN+rVV10", "starting_structure": "a calculated one from the Materials Project"}, "ground_state": {"method": "r²SCAN+rVV10", "program": "our DFT code", "energy_above_hull_meV_per_atom": 0, "magnetic_order": "none"}, "notes_on_the_results": {"notes": ["The supercell has 78 atoms, and its images lie 12.0 Å apart. In that cell, at one mean-value k-point, away from Γ, VASP relaxed five starting distortions with PBEsol, in which none bound the hole, and then the likeliest of them with r²SCAN+rVV10. In r²SCAN+rVV10, at that k-point, the undistorted cell's highest filled orbital is 81% on Sb and 18% on Ca, counting only what lies within spheres about the atoms.", "No self-trapped hole was found. From the likeliest starting structure it spread too far to count as localised in both functionals, even when the forces that it exerts on the atoms were artificially increased. So the trapping energy is given as 0. A large polaron, wider than the cell, isn't ruled out.", "A starting distortion around a single atom was calculated for Sb and Ca, and for no other element. A lower state may have been missed, since the starting structures covered two of the three sites of Sb and one of the three sites of Ca.", "The remaining notes are on the crystal's structure and ground state.", "The ground state's band edges weren't searched for again with spin–orbit coupling, so its gap with that may be too wide.", "In r²SCAN+rVV10, a gap as narrow as this crystal's is often half the real one, or less."]}, "run_times": {"this_property": ["Our DFT code, r²SCAN single point, 2 runs (26 atoms): 22 s (12 k-points) and 56 s (81 k-points) on 4 vCPUs (Intel Xeon).", "Our DFT code, r²SCAN single point with band energies (26 atoms, 40 k-points, bands at 71 k-points): 4 s on one H100 GPU.", "Our DFT code, r²SCAN single point with band energies, 2 runs (26 atoms, 40 k-points): 28 s (bands at 12 k-points) and 73 s (bands at 7 k-points) on 4 vCPUs.", "Our DFT code, r²SCAN DFPT permittivity and Born charges with their ground state (26 atoms, 12 k-points): 5.2 min on 16 vCPUs (AMD EPYC).", "Our DFT code, r²SCAN DFPT Γ-point phonons with their ground state (26 atoms, 12 k-points): 36 min on 16 vCPUs (Intel Xeon).", "pydefect, finite-size charge corrections: 4 s on 4 vCPUs (AMD EPYC)."]}}